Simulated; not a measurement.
{"formula": "SrMnIrAs2", "space_group": "I-4m2", "property": "magnetocrystalline anisotropy and orbital moments", "method": {"name": "r²SCAN with spin–orbit coupling, in the projected form, by second variation, summed by tetrahedra", "program": "dft", "known_error": "On 20 ferromagnetic metals in our tests, given their measured structures and orders, it had the measured easy direction for 16 and the anisotropy constant within a factor of two for 10, but another order can reverse its sign. r²SCAN has no unique form for spins that can tilt. On 60 random magnets with small cells, in the DFT code but with smearing, older PAW data and coarser k-meshes, the spin–orbit part in its multicollinear form, which we trust less, differed from the projected form's by a median of 21%, and had the other sign for 6. In the projected form, second variation came within 10% of self-consistent runs for 56 of the 58 of those that had both."}, "notes": ["In the calculated order, spins are opposed in half of the Mn–Mn pairs at 4.01 Å and in all at 5.67 Å. The real crystal's pattern can be another.", "With so heavy an element, second variation can be a third off a self-consistent result.", "The anisotropy is for 0 K, and includes the dipolar energy. We haven't tested the orbital moments against measurements.", "The remaining notes are on the crystal's structure and ground state.", "r²SCAN can give a metal moments that are too large, or that the real one lacks, and can choose the wrong order."], "caution": "The crystal's structure or ground state is in some doubt; see the notes after the results.", "values": {"anisotropy_constant_MJ_per_m3": 5.68, "anisotropy_energy_meV_per_magnetic_atom": 3.6, "easy_axis": "b", "hard_axis": "[104]", "direction_is_clear_of_the_k_point_error": true, "orbital_moments_μB": {"spins along b": {"Mn": 0.038, "As": 0.009}, "spins along [1 0 −0.02]": {"Mn": 0.047, "As": 0.007}}}, "structure": {"cell": {"a": 4.012, "c": 12.526}, "sites": [["Sr", "2a", 0, 0, 0], ["Mn", "2c", 0, 0.5, 0.25], ["Ir", "2d", 0, 0.5, 0.75], ["As", "4e", 0, 0, 0.368]], "relaxed_in": "r²SCAN", "starting_structure": "a calculated one from the Open Quantum Materials Database"}, "ground_state": {"method": "r²SCAN", "program": "dft", "energy_above_hull_meV_per_atom": 98, "magnetic_order": "antiferromagnetic"}, "notes_on_the_results": {"notes": ["Spin–orbit coupling is added to the collinear state by second variation. In r²SCAN the spin moments within atomic spheres are Mn ±3.56; As ±0.06 and 0.00 μB.", "The easiest direction is b. Spins along [1 0 −0.02] cost 3.58 meV per magnetic atom more, and along [104], the hardest, 5.82. The barrier between the first two is K = 5.68 MJ/m³, to within about 0.26 from the k-points and how they are summed. The order has less symmetry than the crystal, and this is for the domain whose spins are reversed by the shortest step along a and kept by that along b.", "In meV per magnetic atom, the energy along [1 0 −0.02] less that along b is made of +3.19 from spin–orbit coupling in second variation with smearing, +0.33 from removing the smearing and +0.06 from the dipolar fields between the atoms (without a sample's shape). Half the change in each element's spin–orbit energy is Sr −0.02, Mn −0.12, Ir +3.06, As −0.37. That splits what two elements cause together equally between them, and would add up to the first part if second order were exact.", "Orbital moments are means over a site's atoms, projected on orthogonalised (Löwdin) atomic orbitals, in second variation, and positive where parallel to the atom's spin.", "The dipolar part is summed over the spin density of the run without spin–orbit coupling. It leaves out each atom's field on itself, taking an atom to be all the points that lie nearest to it.", "In its projected form, r²SCAN sees the spin density only along the direction that is being tested, so a tilt of the spins away from that direction has no exchange field.", "The finest k-mesh has 1,800 points. The directions' energies are summed on it by tetrahedra, which have no smearing but converge more slowly with the k-mesh. The density, the spin and orbital moments and the elements' shares have a Gaussian smearing of 0.1 eV. The PAW data and the cutoff, of 627 eV, are the defaults of the DFT code.", "The remaining notes are on the crystal's structure and ground state.", "In its magnetic order, a distortion shifts atoms by up to 0.02 Å, which is averaged out in the structure that is given."]}, "run_times": {"this_property": ["r²SCAN single point (10 atoms, 225 k-points, spin-polarised): 58 s on 8 vCPUs (Intel Xeon).", "NumPy and SciPy, dipolar sum over the spin density: 6 s on 8 vCPUs (Intel Xeon).", "r²SCAN single point with force-theorem magnetic anisotropy, continued from the converged state (10 atoms, 225 k-points, 1,800-point k-mesh for the non-self-consistent bands, spin-polarised): 15 min on 8 vCPUs (Intel Xeon).", "Together these used 2.1 vCPU-hours."]}}